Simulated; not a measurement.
{"formula": "RbGdMgSe3", "space_group": "Cmcm", "property": "magnetic ordering temperature, exchange couplings and magnons", "method": {"name": "r²SCAN+rVV10 fit to collinear orders' energies, with a classical Monte Carlo", "program": "The DFT code and UppASD 6.0.2", "known_error": "Our tests had too few crystals with such spins to give its error."}, "notes": ["The couplings are from the energies of collinear orders, with the relaxed crystal held. 17 runs were made, in cells of up to 36 atoms. The k-meshes have 36 to 96 points.", "The Curie–Weiss temperature is much rougher than an ordering temperature, and can have the wrong sign where couplings compete.", "A coupling's neighbours are the number of such pairs that an atom of its first site has, on average.", "With the same couplings, quantum spins S would have mean-field and Curie–Weiss temperatures (S + 1)/S times as large as these classical ones.", "The model leaves out the spins' dipolar energy, which matters where they order at a few kelvin.", "The remaining notes are on the crystal's structure and ground state.", "The gap in r²SCAN+rVV10 is typically 20 to 30% too narrow, by our tests.", "r²SCAN+rVV10 can choose the wrong magnetic order, or give one to a crystal that really has none."], "caution": "Some of these results are doubtful; see the notes after them.", "values": {"neel_temperature_K": 3.6, "mean_field_temperature_K": 9.3, "curie_weiss_temperature_K": -9.9, "model_keeps_the_order": true, "magnon_bandwidth_meV": 0.71, "fastest_magnon_speed_km_per_s": 0.4, "mean_spins_with_what_they_induce_μB": {"Gd": 7.0}, "chief_couplings": [{"pair": "Gd–Gd", "distance_Å": 4.25, "neighbours": 2, "spins": "opposed", "J_meV": -0.7}, {"pair": "Gd–Gd", "distance_Å": 5.59, "neighbours": 2, "spins": "opposed", "J_meV": -0.53}, {"pair": "Gd–Gd", "distance_Å": 7.03, "neighbours": 4, "spins": "parallel", "J_meV": 0.0}, {"pair": "Gd–Gd", "distance_Å": 7.8, "neighbours": 4, "spins": "half opposed", "J_meV": -0.01}, {"pair": "Gd–Gd", "distance_Å": 8.51, "neighbours": 2, "spins": "parallel", "J_meV": -0.04}]}, "structure": {"cell": {"a": 4.254, "b": 15.002, "c": 11.187}, "sites": [["Rb", "4c", 0, 0.2583, 0.25], ["Gd", "4a", 0, 0, 0], ["Mg", "4c", 0, 0.5388, 0.25], ["Se", "4c", 0, 0.9401, 0.25], ["Se", "8f", 0, 0.375, 0.5567]], "relaxed_in": "r²SCAN+rVV10", "starting_structure": "a calculated one from the Alexandria database"}, "ground_state": {"method": "r²SCAN+rVV10", "program": "dft", "energy_above_hull_meV_per_atom": 40, "magnetic_order": "antiferromagnetic"}, "notes_on_the_results": {"notes": ["They are fitted to E = −Σ J e·e over pairs of unit vectors, so a positive J favours parallel spins. There are 5 couplings, out to 8.5 Å, which take in those of longer bonds. The fit misses the energies by 0.00 meV per spin, where those energies span 2.5 meV per spin.", "All of one atom's couplings add up to: Gd +2.40 meV. In such a sum each counts as positive where it favours this order. In the model, parallel spins lie 2.5 meV per spin above this order, with the structure held.", "This order isn't quite stable in the model, but cooling it in UppASD finds nothing that is lower by a thousandth of its energy.", "In one direction its order has next to no stiffness, since its layers or chains are hardly coupled or since couplings cancel, and a lone layer or chain of such spins never quite orders. So the Monte Carlo's figure is only an estimate: the temperature at which the order spreads across the finite sample that was simulated, or across one of its layers. Whether and where the real crystal orders would depend on its anisotropy and on quantum fluctuations, which are left out.", "The magnons are from linear spin-wave theory without anisotropy. The long waves' speed in the slowest direction couldn't be settled."]}, "run_times": {"this_property": ["r²SCAN+rVV10 single point, 12 runs (spin-polarised): from 40 s (12 atoms, 96 k-points) to 2.2 min (24 atoms, 48 k-points) on 4 vCPUs (Intel Xeon), summing to 16 min.", "r²SCAN+rVV10 single point, 5 runs (36 atoms, 36 k-points, spin-polarised): 75 s to 3.8 min each on 16 vCPUs (Intel Xeon), summing to 12 min.", "UppASD, classical Heisenberg Monte Carlo temperature scan with the model's ground state and spin waves (4 spins and 28 couplings per cell, supercells of some thousands of spins): 45 s on 16 vCPUs (AMD EPYC).", "Together these used 4.6 vCPU-hours."]}}